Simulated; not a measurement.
{"series": "β-Hydride elimination from OiPr in M(OiPr)2, in the gas", "what_changes": "the central atom, M", "about": "These values are gathered from the members' own records, and the series may have further members that aren't given here. A pair of members is compared in the methods that have both. The methods disagree on it if two put it in opposite orders, each by more than any stated margin, and it's otherwise too close to tell if one is within that margin. Signs are counted likewise. A percentage is null where the mean size is within the margin. Agreement between methods doesn't show that they're right.", "quantities": [{"quantity": "the reaction's enthalpy at 298 K, in kJ/mol", "methods_and_checks": ["Single points, in Gaussian bases, on PBE0-D3(BJ) structures, with shared vibrational and spin–orbit terms. CCSD(T) is in a triple-zeta basis, with MP2's correction to quadruple zeta. A member may never have been made. The check that follows covers only the members that are marked as within it. On 16 measured enthalpies of reductive elimination (of H2, CH4, SiH4 or a halogen, mostly from groups 13 and 14), ωB97M-V is off by a mean of 11 kJ/mol (3.7%), and passes the marks that were set beforehand."], "members": [{"member": "Be(OiPr)2", "ωB97M-V": 181.9, "PBE0-D3(BJ)": 188.9, "r²SCAN-D4": 185.9, "ωB97M(2)": 180.7, "CCSD(T)": 189.9}, {"member": "Mg(OiPr)2", "ωB97M-V": 149.2, "PBE0-D3(BJ)": 154.9, "r²SCAN-D4": 155.5, "ωB97M(2)": 150.7, "CCSD(T)": 163.3}, {"member": "Ca(OiPr)2", "ωB97M-V": 204.0, "PBE0-D3(BJ)": 213.8, "r²SCAN-D4": 215.2, "ωB97M(2)": 211.1, "CCSD(T)": 217.0}, {"member": "Sr(OiPr)2", "ωB97M-V": 203.2, "PBE0-D3(BJ)": 211.1, "r²SCAN-D4": 211.0, "ωB97M(2)": 211.0, "CCSD(T)": 216.9}, {"member": "Ba(OiPr)2", "ωB97M-V": 212.5, "PBE0-D3(BJ)": 218.7, "r²SCAN-D4": 217.1, "ωB97M(2)": 219.0, "CCSD(T)": 219.5}, {"member": "Zn(OiPr)2", "ωB97M-V": 65.7, "PBE0-D3(BJ)": 73.5, "r²SCAN-D4": 71.5, "ωB97M(2)": 72.6, "CCSD(T)": 81.3}, {"member": "Cd(OiPr)2", "ωB97M-V": 36.5, "PBE0-D3(BJ)": 43.0, "r²SCAN-D4": 43.9, "ωB97M(2)": 42.2, "CCSD(T)": 45.2}, {"member": "Ge(OiPr)2", "ωB97M-V": 155.0, "PBE0-D3(BJ)": 156.8, "r²SCAN-D4": 159.1, "ωB97M(2)": 160.4, "CCSD(T)": 159.3}, {"member": "Sn(OiPr)2", "ωB97M-V": 136.2, "PBE0-D3(BJ)": 138.6, "r²SCAN-D4": 142.1, "ωB97M(2)": 143.1, "CCSD(T)": 142.7}, {"member": "Pb(OiPr)2", "ωB97M-V": 108.0, "PBE0-D3(BJ)": 112.2, "r²SCAN-D4": 115.9, "ωB97M(2)": 117.9, "CCSD(T)": 117.1}, {"member": "S(OiPr)2", "ωB97M-V": 5.5, "PBE0-D3(BJ)": 8.2, "r²SCAN-D4": 6.4, "ωB97M(2)": 6.8, "CCSD(T)": 5.0}, {"member": "Se(OiPr)2", "ωB97M-V": 5.9, "PBE0-D3(BJ)": 8.9, "r²SCAN-D4": 8.4, "ωB97M(2)": 11.4, "CCSD(T)": 7.0}, {"member": "Te(OiPr)2", "ωB97M-V": 35.6, "PBE0-D3(BJ)": 37.4, "r²SCAN-D4": 37.6, "ωB97M(2)": 41.3, "CCSD(T)": 38.7}], "agreement": {"margin": 4.0, "all methods": {"on_each_member's_sign": {"agree": 13, "disagree": 0}, "on_each_pair's_order": {"agree": 72, "disagree": 0, "too_close_to_tell": 6}}, "PBE0-D3(BJ) against ωB97M-V": {"on_each_member's_sign": {"agree": 13, "disagree": 0}, "on_each_pair's_order": {"agree": 74, "disagree": 0, "too_close_to_tell": 4}, "mean_difference": 5.14, "mean_absolute_difference_as_percent_of_the_mean_size": 4.5, "mean_absolute_difference_in_changes_between_members_as_percent_of_their_mean_size": 3.4}, "r²SCAN-D4 against ωB97M-V": {"on_each_member's_sign": {"agree": 13, "disagree": 0}, "on_each_pair's_order": {"agree": 73, "disagree": 0, "too_close_to_tell": 5}, "mean_difference": 5.42, "mean_absolute_difference_as_percent_of_the_mean_size": 4.7, "mean_absolute_difference_in_changes_between_members_as_percent_of_their_mean_size": 3.6}, "ωB97M(2) against ωB97M-V": {"on_each_member's_sign": {"agree": 13, "disagree": 0}, "on_each_pair's_order": {"agree": 75, "disagree": 0, "too_close_to_tell": 3}, "mean_difference": 5.31, "mean_absolute_difference_as_percent_of_the_mean_size": 4.8, "mean_absolute_difference_in_changes_between_members_as_percent_of_their_mean_size": 3.6}, "CCSD(T) against ωB97M-V": {"on_each_member's_sign": {"agree": 13, "disagree": 0}, "on_each_pair's_order": {"agree": 72, "disagree": 0, "too_close_to_tell": 6}, "mean_difference": 7.98, "mean_absolute_difference_as_percent_of_the_mean_size": 7.0, "mean_absolute_difference_in_changes_between_members_as_percent_of_their_mean_size": 6.7}}}, {"quantity": "the saddle point's enthalpy over the separate reactants at 298 K, in kJ/mol", "methods_and_checks": ["Single points, in Gaussian bases, on PBE0-D3(BJ) structures, with shared vibrational and spin–orbit terms. CCSD(T) is in a triple-zeta basis, with MP2's correction to quadruple zeta. A member may never have been made. The check that follows covers only the members that are marked as within it. A check on 9 measured activation energies (of β-hydride elimination from alkyls of B, Al and Ga, and of the decay of SiH4, Si2H6 and GeH4) missed its marks, as only 5 gave a saddle in PBE0. With ωB97M-V added for such saddles, 9 of the same cases give one, and ωB97M-V is off by a mean of 10 kJ/mol (6.3%), and most on Si2H6, whose saddle lies under its products. Its changes between like molecules are 83% off, and too few are clear for a verdict."], "members": [{"member": "Be(OiPr)2", "note": "In enthalpy the saddle lies below the separate products, so parting those takes more than this barrier.", "ωB97M-V": 158.0, "PBE0-D3(BJ)": 159.2, "r²SCAN-D4": 149.7, "ωB97M(2)": 160.2, "CCSD(T)": 168.6}, {"member": "Mg(OiPr)2", "note": "In enthalpy the saddle lies below the separate products, so parting those takes more than this barrier.", "ωB97M-V": 114.4, "PBE0-D3(BJ)": 112.2, "r²SCAN-D4": 103.1, "ωB97M(2)": 118.4, "CCSD(T)": 125.4}, {"member": "Ca(OiPr)2", "note": "PBE0-D3(BJ) gave no saddle here that could be followed down to both sides, so for this barrier the structures and vibrations of the saddle and the reactants are ωB97M-V's. In enthalpy the saddle lies below the separate products, so parting those takes more than this barrier.", "ωB97M-V": 117.6, "PBE0-D3(BJ)": 123.0, "r²SCAN-D4": 117.7, "ωB97M(2)": 125.6, "CCSD(T)": 128.7}, {"member": "Sr(OiPr)2", "note": "PBE0-D3(BJ) gave no saddle here that could be followed down to both sides, so for this barrier the structures and vibrations of the saddle and the reactants are ωB97M-V's. In enthalpy the saddle lies below the separate products, so parting those takes more than this barrier.", "ωB97M-V": 117.9, "PBE0-D3(BJ)": 124.9, "r²SCAN-D4": 119.6, "ωB97M(2)": 125.8, "CCSD(T)": 128.1}, {"member": "Zn(OiPr)2", "ωB97M-V": 133.4, "PBE0-D3(BJ)": 131.2, "r²SCAN-D4": 122.4, "ωB97M(2)": 137.3, "CCSD(T)": 134.3}, {"member": "Ge(OiPr)2", "note": "In enthalpy the saddle lies below the separate products, so parting those takes more than this barrier.", "ωB97M-V": 130.4, "PBE0-D3(BJ)": 120.2, "r²SCAN-D4": 112.6, "ωB97M(2)": 135.5, "CCSD(T)": 135.3}, {"member": "Sn(OiPr)2", "note": "In enthalpy the saddle lies below the separate products, so parting those takes more than this barrier.", "ωB97M-V": 108.3, "PBE0-D3(BJ)": 102.4, "r²SCAN-D4": 94.9, "ωB97M(2)": 114.7, "CCSD(T)": 114.5}, {"member": "Pb(OiPr)2", "note": "In enthalpy the saddle lies below the separate products, so parting those takes more than this barrier.", "ωB97M-V": 94.7, "PBE0-D3(BJ)": 89.8, "r²SCAN-D4": 84.6, "ωB97M(2)": 102.5, "CCSD(T)": 101.1}, {"member": "S(OiPr)2", "ωB97M-V": 227.2, "PBE0-D3(BJ)": 201.2, "r²SCAN-D4": 179.5, "ωB97M(2)": 217.3, "CCSD(T)": 213.7}, {"member": "Se(OiPr)2", "ωB97M-V": 228.5, "PBE0-D3(BJ)": 209.9, "r²SCAN-D4": 201.4, "ωB97M(2)": 228.3, "CCSD(T)": 227.7}, {"member": "Te(OiPr)2", "ωB97M-V": 182.8, "PBE0-D3(BJ)": 167.0, "r²SCAN-D4": 160.9, "ωB97M(2)": 183.4, "CCSD(T)": 182.4}], "agreement": {"margin": 4.0, "all methods": {"on_each_member's_sign": {"agree": 11, "disagree": 0}, "on_each_pair's_order": {"agree": 46, "disagree": 2, "too_close_to_tell": 7}}, "PBE0-D3(BJ) against ωB97M-V": {"on_each_member's_sign": {"agree": 11, "disagree": 0}, "on_each_pair's_order": {"agree": 48, "disagree": 1, "too_close_to_tell": 6}, "mean_difference": -6.56, "mean_absolute_difference_as_percent_of_the_mean_size": 6.2, "mean_absolute_difference_in_changes_between_members_as_percent_of_their_mean_size": 22.9}, "r²SCAN-D4 against ωB97M-V": {"on_each_member's_sign": {"agree": 11, "disagree": 0}, "on_each_pair's_order": {"agree": 47, "disagree": 2, "too_close_to_tell": 6}, "mean_difference": -15.2, "mean_absolute_difference_as_percent_of_the_mean_size": 10.6, "mean_absolute_difference_in_changes_between_members_as_percent_of_their_mean_size": 28.7}, "ωB97M(2) against ωB97M-V": {"on_each_member's_sign": {"agree": 11, "disagree": 0}, "on_each_pair's_order": {"agree": 49, "disagree": 0, "too_close_to_tell": 6}, "mean_difference": 3.25, "mean_absolute_difference_as_percent_of_the_mean_size": 3.5, "mean_absolute_difference_in_changes_between_members_as_percent_of_their_mean_size": 10.6}, "CCSD(T) against ωB97M-V": {"on_each_member's_sign": {"agree": 11, "disagree": 0}, "on_each_pair's_order": {"agree": 50, "disagree": 0, "too_close_to_tell": 5}, "mean_difference": 4.24, "mean_absolute_difference_as_percent_of_the_mean_size": 4.7, "mean_absolute_difference_in_changes_between_members_as_percent_of_their_mean_size": 15.4}}}]}